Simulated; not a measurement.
{"formula": "Re2SbO6", "space_group": "C2/c", "property": "electric field gradients and quadrupole couplings", "method": {"name": "r²SCAN", "program": "dft", "known_error": "In our tests on 74 crystals, 83 quadrupole couplings of various elements lay typically 10% from the measured ones, and within 25% four times in five, though small ones can be far off."}, "notes": ["The gradients are for atoms at rest. Vzz is the tensor's principal value of largest size. A coupling is the size of eQVzz/h, for the isotope's tabulated quadrupole moment Q (Stone, IAEA, INDC(NDS)-0833, 2021). A site's number counts its element's sites in the structure's order. The gradients are calculated with harder PAW data than usual, which can change the gradients at elements other than Re by about a tenth.", "Spin–orbit coupling is left out, which can move the gradients at and beside Re and Sb. In our tests it moved some heavy elements' by next to nothing, and Bi's in Bi₂Se₃ by over half."], "caution": "Some of these results are doubtful; see the notes after them.", "structure": {"cell": {"a": 16.066, "b": 4.941, "c": 5.485, "beta": 91.81}, "sites": [["Re", "8f", 0.1816, 0.2331, 0.3905], ["Sb", "4e", 0, 0.696, 0.25], ["O", "8f", 0.0693, 0.4114, 0.4254], ["O", "8f", 0.141, 0.0292, 0.1133], ["O", "8f", 0.2152, 0.4763, 0.6721]], "relaxed_in": "r²SCAN", "starting_structure": "a calculated one from the Materials Project"}, "values": {"sites": {"Re": {"Vzz_1e21_V_per_m2": -7.2, "asymmetry": 0.55, "Vzz_axis": "towards a neighbouring O", "isotope": "187Re", "quadrupole_coupling_size_MHz": 338, "highest_NQR_line_MHz": 96.3}, "Sb": {"Vzz_1e21_V_per_m2": -34.1, "asymmetry": 0.26, "isotope": "121Sb", "quadrupole_coupling_size_MHz": 448, "highest_NQR_line_MHz": 133}, "O1": {"Vzz_1e21_V_per_m2": -9.29, "asymmetry": 0.54, "isotope": "17O", "quadrupole_coupling_size_MHz": 5.75, "highest_NQR_line_MHz": 1.64}, "O2": {"Vzz_1e21_V_per_m2": 5.07, "asymmetry": 0.85, "isotope": "17O", "quadrupole_coupling_size_MHz": 3.14, "highest_NQR_line_MHz": 0.851}, "O3": {"Vzz_1e21_V_per_m2": 5.27, "asymmetry": 0.95, "isotope": "17O", "quadrupole_coupling_size_MHz": 3.26, "highest_NQR_line_MHz": 0.87}}}, "ground_state": {"method": "r²SCAN", "program": "dft", "energy_above_hull_meV_per_atom": 0, "magnetic_order": "none"}, "notes_on_the_results": {"notes": ["By Löwdin's projections, Re's d orbitals hold 4.97 electrons, and dxy + dx²−y² − (dxz + dyz)/2 − dz² is +0.06, with z along the axis of Vzz. These counts move charge from anions to cations, so they compare only between sites with like neighbours, and to about 0.03 electron. A positive imbalance makes Vzz more positive, but uneven p orbitals, which aren't counted, often outweigh it.", "At Sb, O1, O2 and O3, a coarser mesh of k-points may change the gradient by up to a quarter, or by 0.04 × 10²¹ V/m² where it is small.", "Where the asymmetry is near 1, Vzz's sign and axis say little."]}, "run_times": {"this_property": ["r²SCAN single point with electric field gradients, 2 runs (18 atoms, 800 eV cutoff): 38 s (400 k-points) and 83 s (864 k-points) on 16 vCPUs (AMD EPYC).", "r²SCAN single point (18 atoms, 400 k-points): 15 s on 16 vCPUs (AMD EPYC).", "Together these used 36 vCPU-minutes."]}}